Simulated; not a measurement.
{"property": "capture of carriers at a defect's level", "host": "crystalline InGaZnO₄, with Ga and Zn ordered in rows", "formula": "InGaZnO4", "space_group": "P2/m", "defect": "Sn on a site of In next to a vacancy of In", "symbol": "Sn_In–v_In", "level": "(+2/+1)", "lies_on": "site 2 of In's 2 kinds (6 O at a mean 2.19 Å in the crystal) and site 2 of In's 2 kinds (6 O at a mean 2.19 Å in the crystal)", "series": ["Capture at the levels of Sn_In–v_In in crystalline InGaZnO₄, with Ga and Zn ordered in rows", "Capture at the (+2/+1) level of Sn_In in crystalline InGaZnO₄, with Ga and Zn ordered in rows, alone and with a neighbouring defect", "Capture at the (+2/+1) level of v_In in crystalline InGaZnO₄, with Ga and Zn ordered in rows, alone and with a neighbouring defect"], "method": "Every value is calculated by DFT, and not measured, in our plane-wave PAW DFT code. Each is under its method's name: the screened hybrid HSE06; DD-r²SCAN, which is r²SCAN with a share of 1/ε∞ = 0.247 of unscreened exact exchange; the middle-range hybrid HISS; or plain r²SCAN, whose gap is too narrow. The cell has 168 sites, on r²SCAN's lattice, with one mean-value k-point and smooth cutoffs centred on 510 eV (HSE06 and HISS) and 540 eV (DD-r²SCAN and r²SCAN). Each charge's start came from a search of many sites, shapes and spins in r²SCAN and HSE06, on an earlier build. HSE06 relaxed those starts. To find two states that a downhill path joins, one charge's structure is then given the other charge and relaxed. Each method relaxed both states at those spins, and followed each along the line through the minima, with closed shells kept unpolarised. Lower electronic states were searched for at both minima's structures, and not at the other points. The points take a looser SCF tolerance than the default, which moved a test's energy by under 0.2 meV. Where the carrier leaves its orbital on the defect, the difference of the two curves is extended as a straight line. Levels have Kumagai and Oba's correction (Phys. Rev. B 89, 195205), and count from that method's own band edges. The ions beyond the cell are added, as a second vibration that a point charge displaces, to the relaxation energies, Huang–Rhys factors, light, barriers and cross-sections. Cross-sections follow Alkauskas, Yan and Van de Walle (Phys. Rev. B 90, 075202), on each method's anharmonic curves. All take HSE06's electron–phonon coupling with the bands within 26 meV of the edge, uncorrected for the cell's charge, and a point charge's Sommerfeld factor at HSE06's harmonic mean mass. That analysis is by our own code. There is no spin–orbit coupling, dispersion term, vibrational entropy or narrowing of the gap by vibrations.", "lab_check": {"result": "This kind missed most of the marks that were set before it was compared with measurements. Only its levels passed. The figures are HSE06's, mostly for Si, Ge and GaN, and no gate oxide or silicon nitride was checked.", "levels": "Passed in HSE06 and DD-r²SCAN, and missed in the other two. 55 of 57 were found, and missed by 0.13 eV on average (10% of the gap), and by up to 0.67. DD-r²SCAN's missed by 0.13, HISS's by 0.18 and r²SCAN's by 0.28. Differences within a host missed by 0.14 eV, which is 90% of their mean size, though those over 0.2 eV had the right sign in 93% of pairs. The only three in oxides (Ga₂O₃ and ZnO) were all about 0.4 eV too shallow (34 to 71% of their depth). HSE06's gaps of GaN and AlN are 8% too narrow, and the other hybrids' 5 to 16% too wide. Oxides' gaps may be further off.", "relaxation_energies": "Missed. 20 were too large by 0.17 eV on average (53% of the measured mean), as an offset and not a factor, and the other hybrids' were larger still. In GaN about 0.07 eV of that comes from how the measured ones are defined. Changes within a host were good to 28%, and those over 0.1 eV had the right sign in 96% of pairs. Ten phonon energies were 37% too low, largely as they leave out the ions beyond the cell.", "light": "Missed. All 16 energies were too low, by 0.45 eV on average (17%; DD-r²SCAN's missed by 12% and HISS's by 11%) and by up to 1.3 in ZnO, though changes over 0.2 eV within a host all had the right sign. Ten widths in GaN were within 11% on average, but their order was unreliable.", "cross_sections": "Missed badly. 30 of 44 got a value. The 16 that release under three times their relaxation energy were off by a median factor of 10, and by up to 10⁵. The other 14 were off by a median factor of about 6,000, and by up to 10¹⁰ or more, nearly all too low, as were all 7 at attractive centres.", "barriers": "Missed. The cross-sections' own had a value for only 11, which missed by 0.02 eV on average, or as much as their size. Of the 16 classical barriers on the curves, 8 were under 0.1 eV, and the rest were 0.12 to 2.3 eV. So a high barrier or a small cross-section here doesn't show that the real capture is slow."}, "known_error": "A random sample, of 69 levels of 25 defects, was repeated in HSE06 in a cell about twice as large, at one k-point. In gaps over 2 eV the levels moved by 0.3% of the gap on average, the relaxation energies by 1.5% of their mean and the barriers by 5% of theirs. In narrower gaps those were 1.3%, 7% and 27%, the last mostly in a few cases. Cross-sections typically moved under twofold, but at worst by over 10⁵ (in Ge). By the later, fuller set of those repeats, about one in nine distances between the minima, and one in seven Huang–Rhys factors, moved by 10% or more. Searching 26 crossings in all coordinates changed their barriers by about 20% of their mean, and lowered 5 by over 0.1 eV. In a small cell, VASP's HSE06 repeated 172 sums of the two relaxation energies to 0.3% of their mean in the wider gaps, and to 0.5% in the narrower. In one more it ended in another electronic state, and was 55% higher. A barrier that rests on an extended curve is rough. Searching 61 defects again, with three times the random moves, found a lower state at 7 of their 183 stable charges (4%).", "definitions": "Q is the mass-weighted distance along the straight line from the higher charge's minimum (x = 0) to the lower's (x = 1). A charge's relaxation energy is its energy at the other's structure above its own minimum. Its phonon energy is from the cell's curvature along Q about that minimum, and its Huang–Rhys factor counts the phonons in its relaxation. A barrier on the curves is the least classical energy at which the two states meet, with the carrier at its band's edge. Tunnelling or a crossing off the line can make a real activation energy far lower, and a repulsive centre's field adds to it. Marcus's is (released − λ)²/4λ, for the mean relaxation energy λ, where the two are within twofold. A capture is inverted if it releases more than the final charge's relaxation energy. Light's energies are vertical ones, between the level and that band's edge. They're given where they lie in the gap and both charges keep the carrier on the defect, and don't show that it glows. A width is at half height, for a Gaussian. It takes one vibration along the line for all those in the cell, and so is narrower than they would give wherever soft and stiff ones both take part. A cross-section is for direct capture by many phonons alone, into one final structure, and is the coefficient over √(3kT/m), with the density-of-states mass. It leaves out capture through excited or hydrogen-like states, other vibrations, Auger capture and light, so a real one can be far larger. The carrier is taken to be in its band, though many oxides trap holes by themselves. A host's atom between the sites, with an empty site beside it, has sometimes just swung aside by about 1 Å, with its bonds whole. A small v is a vacancy.", "notes_with_values_in_HSE06_unless_they_name_another_method": ["Some of these results are doubtful; see the notes after them."], "band_gap_eV": {"HSE06": 3.02, "DD-r²SCAN": 4.08, "HISS": 4.04, "r²SCAN": 1.79}, "level_above_valence_band_eV": {"HSE06": 0.55, "DD-r²SCAN": 1.22, "HISS": 1.15, "r²SCAN": 0.2}, "distance_between_the_minima_u½Å": {"HSE06": 3.08, "DD-r²SCAN": 3.16, "HISS": 3.22, "r²SCAN": 7.37}, "longest_move_of_an_atom_Å": {"HSE06": 0.21, "DD-r²SCAN": 0.21, "HISS": 0.22, "r²SCAN": 1.07}, "part_of_each_relaxation_energy_from_ions_beyond_the_cell_eV": 0.26, "states": [{"charge": 2, "net_spin_μB": 2, "structure_in_HSE06": "One O lies between the sites, with 1 O at 1.30 Å and 1 In at 2.21 Å. One Sn lies on a 6-fold site of In, with 6 O at 2.04 to 2.15 Å. A 4-fold site of O is empty, 1.91 Å from the O and 5.12 Å from the Sn. A 6-fold site of In is empty, 1.53 Å from the O and 3.26 Å from the Sn. The two empty sites are 2.21 Å apart. Those two atoms are 4.15 Å apart. Of the host's other atoms, these have drawn together: In–O from 3.38 to 2.37 Å. Of the host's other atoms, these have drawn apart: In–O from 2.17 to 2.86 Å.", "relaxation_is_a_rough_one_from_an_extended_curve_in": "HSE06 and r²SCAN", "relaxation_energy_eV": {"HSE06": 1.05, "DD-r²SCAN": 1.19, "HISS": 1.29, "r²SCAN": 1.06}, "phonon_energy_meV": {"HSE06": 26, "DD-r²SCAN": 27, "HISS": 28, "r²SCAN": 36}, "Huang_Rhys_factor": {"HSE06": 33.0, "DD-r²SCAN": 38.0, "HISS": 41.0, "r²SCAN": 26.0}}, {"charge": 1, "net_spin_μB": 1, "structure_in_HSE06": "One O lies between the sites, with 1 O at 1.30 Å and 1 In at 2.21 Å. One Sn lies on a 6-fold site of In, with 6 O at 2.03 to 2.16 Å. A 4-fold site of O is empty, 1.92 Å from the O and 5.11 Å from the Sn. A 6-fold site of In is empty, 1.52 Å from the O and 3.25 Å from the Sn. The two empty sites are 2.21 Å apart. Those two atoms are 4.13 Å apart. Of the host's other atoms, these have drawn together: In–O from 3.38 to 2.36 Å. Of the host's other atoms, these have drawn apart: In–O from 2.17 to 2.86 Å.", "relaxation_energy_eV": {"HSE06": 1.23, "DD-r²SCAN": 1.31, "HISS": 1.38, "r²SCAN": 1.6}, "phonon_energy_meV": {"HSE06": 31, "DD-r²SCAN": 32, "HISS": 32, "r²SCAN": 43}, "Huang_Rhys_factor": {"HSE06": 35.0, "DD-r²SCAN": 37.0, "HISS": 38.0, "r²SCAN": 35.0}}], "electron_capture": {"reaction": "Sn_In–v_In(+2) + e⁻ → Sn_In–v_In(+1)", "centre": "attractive", "energy_released_eV": {"HSE06": 2.47, "DD-r²SCAN": 2.87, "HISS": 2.9, "r²SCAN": 1.59}, "barrier_rests_on_an_extended_curve_in": "HSE06, DD-r²SCAN and r²SCAN", "Marcus's_barrier_eV": {"HSE06": 0.39, "DD-r²SCAN": 0.52, "HISS": 0.46, "r²SCAN": 0.01}, "emitted_light_eV": {"HSE06": 1.24, "DD-r²SCAN": 1.56, "HISS": 1.51}, "its_width_at_0_K_eV": {"HSE06": 0.5, "DD-r²SCAN": 0.51, "HISS": 0.53}, "absorbed_light_that_frees_the_carrier_eV": {"DD-r²SCAN": 4.06}, "doubts_on_the_cross_section": "An attractive centre often captures much faster through its hydrogen-like states.", "direct_multiphonon_cross_section_at_300_K_cm²": {"HSE06": 8.5e-19, "DD-r²SCAN": 1.7e-20, "HISS": 5.2e-20}, "its_range_among_the_hybrids_in_decades": 1.7, "in_HSE06": {"coupling_eV_per_u½Å": 0.014, "coupling_taken_at": "Sn_In–v_In(+2)", "Sommerfeld_factor_at_300_K": 14.0, "coefficient_at_300_K_cm³_per_s": 2e-11, "cross_section_cm²": {"150 K": 9.1e-20, "450 K": 4.5e-18}, "its_activation_energy_near_300_K_eV": 0.11}}, "hole_capture": {"reaction": "Sn_In–v_In(+1) + h⁺ → Sn_In–v_In(+2)", "centre": "repulsive", "energy_released_eV": {"HSE06": 0.55, "DD-r²SCAN": 1.22, "HISS": 1.15, "r²SCAN": 0.2}, "barrier_rests_on_an_extended_curve_in": "HSE06 and r²SCAN", "barrier_on_the_curves_eV": {"HSE06": 0.07, "DD-r²SCAN": 0.0, "HISS": 0.0}, "Marcus's_barrier_eV": {"HSE06": 0.08, "DD-r²SCAN": 0.0, "HISS": 0.01, "r²SCAN": 0.24}, "absorbed_light_that_frees_the_carrier_eV": {"HSE06": 1.78, "DD-r²SCAN": 2.52, "HISS": 2.53}, "direct_multiphonon_cross_section_at_300_K_cm²": {"HSE06": 5.1e-20, "DD-r²SCAN": 7.6e-19, "HISS": 6.1e-19}, "its_range_among_the_hybrids_in_decades": 1.2, "in_HSE06": {"coupling_eV_per_u½Å": 0.0061, "coupling_taken_at": "Sn_In–v_In(+2)", "Sommerfeld_factor_at_300_K": 0.00055, "coefficient_at_300_K_cm³_per_s": 4.2e-13, "cross_section_cm²": {"150 K": 2.2e-21, "450 K": 2.3e-19}, "its_activation_energy_near_300_K_eV": 0.11}}, "agreement_between_methods": {"the_level_lies": {"in the gap's lower half": "HSE06, DD-r²SCAN, HISS and r²SCAN"}, "the_lower_barrier_on_the_curves_is": {"the hole's": "HSE06, DD-r²SCAN, HISS and r²SCAN"}, "the_electron's_capture_is": {"inverted": "HSE06, DD-r²SCAN and HISS", "not inverted": "r²SCAN"}, "the_hole's_capture_is": {"not inverted": "HSE06, HISS and r²SCAN", "inverted": "DD-r²SCAN"}, "range_of_λ_among_the_hybrids_as_percent_of_its_mean": 16}, "atoms_in_HSE06": {"orbital_that_takes_the_carrier": "By Löwdin's projections at x = 0.5 and one k-point, which can make like atoms differ, it has 81% on O10 (mostly p), and 2% on the half of the atoms that is furthest from the defect.", "bonds_and_near_distances_that_change_most_Å_from_+2_to_+1": ["Zn1–O12 2.197 → 2.417", "In4–O10 2.237 → 2.061", "O10–In3 2.213 → 2.049", "Zn1–O10 2.034 → 1.892", "O11–O4 3.730 → 3.825", "O11–O3 4.940 → 5.029", "O13–Zn2 2.321 → 2.389", "Zn3–O14 2.330 → 2.397", "O11–O2 3.617 → 3.667"], "columns": "atom | place at x = 0, in Å from the defect's middle | move to x = 1, in Å | moments at x = 0 and 1, in μB | Bader charges likewise", "nearest_atoms": ["O1 | 0.19 1.14 0.64 | -0.01 -0.01 0.00 | 0.51 0.51 | -0.32 -0.32", "Sn1 | 1.03 -2.89 0.16 | -0.01 0.01 0.00 | 0.00 0.00 | 2.57 2.57", "O2 | 1.10 0.50 1.31 | 0.00 -0.01 0.00 | 0.41 0.41 | -0.43 -0.44", "O3 | 1.26 -1.23 -1.00 | 0.02 0.00 -0.01 | 0.00 0.00 | -1.31 -1.31", "O4 | -0.52 -2.22 1.31 | 0.01 -0.04 0.02 | 0.01 0.00 | -1.30 -1.31", "O5 | 2.66 -2.07 1.17 | 0.00 0.00 0.00 | 0.00 0.00 | -1.31 -1.31", "O6 | -0.53 -3.85 -0.84 | 0.03 0.00 -0.02 | 0.00 0.00 | -1.31 -1.31", "O7 | 1.07 -4.74 1.26 | 0.01 0.00 0.00 | 0.00 0.00 | -1.33 -1.33", "O8 | 2.60 -3.86 -0.94 | 0.00 0.00 0.00 | 0.00 0.00 | -1.33 -1.33", "In1 | 1.16 2.96 -0.15 | 0.00 -0.01 0.00 | 0.01 0.01 | 1.97 1.96", "Ga1 | -0.58 1.81 -3.18 | -0.01 -0.01 0.00 | 0.00 0.00 | 1.95 1.95", "O9 | 0.85 2.70 -2.48 | -0.01 -0.01 0.01 | 0.00 0.00 | -1.33 -1.33", "O10 | -2.42 -1.13 -0.96 | -0.02 0.00 0.06 | 0.88 0.00 | -0.73 -1.28", "In2 | -2.38 2.79 0.41 | 0.00 -0.01 0.00 | 0.00 0.00 | 1.95 1.94", "O11 | -2.49 0.95 1.37 | -0.05 0.04 0.04 | 0.01 0.00 | -1.28 -1.29", "In3 | -2.23 -2.96 0.28 | -0.01 0.10 -0.10 | 0.01 0.00 | 1.99 1.98", "In4 | -3.94 -0.05 0.27 | 0.08 -0.05 -0.09 | 0.01 0.00 | 1.99 1.98", "Zn1 | -2.25 -1.03 -2.98 | -0.04 -0.02 0.20 | 0.02 0.00 | 1.37 1.36", "Zn2 | -2.27 -4.85 3.16 | 0.00 0.03 -0.05 | 0.00 0.00 | 1.36 1.35", "O12 | -2.32 -1.05 -5.18 | -0.01 -0.01 -0.02 | 0.00 0.00 | -1.33 -1.34", "O13 | -2.22 -4.82 5.48 | -0.01 0.00 0.01 | 0.00 0.00 | -1.33 -1.34", "Zn3 | -5.60 0.86 3.16 | 0.02 -0.01 -0.04 | 0.00 0.00 | 1.36 1.36", "O14 | -5.53 0.90 5.49 | 0.00 0.00 0.02 | 0.00 0.00 | -1.34 -1.34"]}, "curves_in_HSE06": {"columns": "x | Q in u½Å | the cell's energy in eV above its own minimum, of Sn_In–v_In(+2) | of Sn_In–v_In(+1). Brackets mark a point that the curve leaves out, as one charge's electrons are changing their state there or before it, and a dash one that wasn't obtained.", "points": ["-1.84 | -5.66 | 2.618 | –", "-1.35 | -4.16 | 1.403 | –", "-0.88 | -2.70 | 0.596 | (2.845)", "-0.42 | -1.29 | 0.137 | 1.848", "0.00 | 0.00 | 0.000 | 0.970", "0.25 | 0.77 | 0.050 | 0.564", "0.50 | 1.54 | 0.200 | 0.260", "0.75 | 2.31 | 0.443 | 0.067", "1.00 | 3.08 | (0.686) | 0.000", "1.36 | 4.20 | (0.945) | 0.156", "1.71 | 5.25 | – | 0.620", "2.04 | 6.28 | – | 1.422", "2.37 | 7.31 | – | 2.627"]}, "host_crystal": {"primitive_cell_Å": ["6.6346 0.0248 0.0275", "-1.6479 2.8543 0.0000", "1.6985 0.9806 8.6074"], "supercell_matrix": [[-2, -3, 1], [0, 3, -1], [-1, -3, -1]], "nearest_image_Å": 13.2, "means_over_directions_in_r²SCAN": {"optical_permittivity": 4.05, "static_permittivity": 11.9, "mean_longitudinal_optical_phonon_meV": 70}, "masses_of_one_band_and_valley_in_HSE06": {"electron": {"density_of_states": 0.25, "harmonic_mean": 0.25}, "hole": {"density_of_states": 2.1, "harmonic_mean": 1.7}}}, "notes_on_the_results": {"notes_with_values_in_HSE06_unless_they_name_another_method": ["The search for starts, in HSE06 or r²SCAN, met a state well under its own lowest Sn_In–v_In(+2), at this charge or another, in which the host had rearranged further or another defect had formed. That state wasn't taken as a start.", "In r²SCAN an atom ended over 0.25 Å from its start, so the values are for another structure than HSE06's.", "In r²SCAN the carrier changes its orbital on the defect between the minima. The curves keep to one orbital, so barriers beyond that change are less sure.", "In r²SCAN a curve has a hump between the minima, so the straight line is a poor path, and its barriers, phonon energies and cross-sections may be far off."]}, "run_times": ["HSE06 relaxation and search for lower electronic states in our DFT code, 3 runs (167 atoms): 35 to 47 s each on one H100.", "HSE06 in our DFT code: both charges' relaxations, the points of both curves, and the searches for lower electronic states (167 atoms): 326 s on one H100.", "HSE06 relaxation of the perfect supercell, and band edges in the primitive cell, in our DFT code (168 atoms): 20 s on one H200.", "HSE06 electron–phonon couplings with the band edges in our DFT code (167 atoms): 218 s on one H100.", "DD-r²SCAN in our DFT code: both charges' relaxations, the points of both curves, and the searches for lower electronic states (167 atoms): 372 s on one H100.", "DD-r²SCAN relaxation of the perfect supercell, and band edges in the primitive cell, in our DFT code (168 atoms): 27 s on one H200.", "HISS in our DFT code: both charges' relaxations, the points of both curves, and the searches for lower electronic states (167 atoms): 371 s on one H100.", "HISS relaxation of the perfect supercell, and band edges in the primitive cell, in our DFT code (168 atoms): 41 s on one H200.", "r²SCAN in our DFT code: both charges' relaxations, the points of both curves, and the searches for lower electronic states (167 atoms): 2,566 s on 32 vCPUs (AMD EPYC 9755).", "r²SCAN relaxation of the perfect supercell, and band edges in the primitive cell, in our DFT code (168 atoms): 18 s on 32 vCPUs (AMD EPYC)."]}